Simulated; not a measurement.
{"formula": "K2YbCuCl6", "space_group": "Fm-3m", "property": "electric field gradients and quadrupole couplings", "method": {"name": "r²SCAN+rVV10", "program": "dft", "known_error": "In our tests on 74 crystals, none a known magnet or with a U, 83 quadrupole couplings lay typically 10% from the measured ones, but small ones can be far off, and in four salts with nearly degenerate d orbitals Fe's Mössbauer splittings were mostly 1.6 to 3 times too large."}, "notes": ["The gradients are for atoms at rest. Vzz is the tensor's principal value of largest size. A coupling is the size of eQVzz/h, for the isotope's tabulated quadrupole moment Q (Stone, IAEA, INDC(NDS)-0833, 2021).", "Spin–orbit coupling is left out, which can move the gradients at and beside Yb. In our tests it moved some heavy elements' by next to nothing, and Bi's in Bi₂Se₃ by over half.", "The gradients are those of the magnetic state, whose order, uneven filling of the orbitals or slight distortion can give a site a gradient or an asymmetry that the structure's symmetry forbids. Where it makes a site's atoms differ, the largest is given. An NQR line leaves out the hyperfine field of that order, which would split it.", "The remaining notes are on the crystal's structure and ground state.", "r²SCAN+rVV10 can give a metal moments that are too large, or that the real one lacks, and can choose the wrong order."], "caution": "Some of these results are doubtful; see the notes after them.", "values": {"sites": {"K": {"Vzz_1e21_V_per_m2": -0.04, "asymmetry": 0.0, "isotope": "39K", "quadrupole_coupling_size_MHz": 0.061, "highest_NQR_line_MHz": 0.031}, "Yb": {"Vzz_1e21_V_per_m2": null}, "Cu": {"Vzz_1e21_V_per_m2": -0.4, "asymmetry": 0.0, "isotope": "63Cu", "quadrupole_coupling_size_MHz": 2.14, "highest_NQR_line_MHz": 1.07}, "Cl": {"Vzz_1e21_V_per_m2": 6.93, "asymmetry": 0.04, "Vzz_axis": "along ⟨100⟩ (along its bonds to Cu and Yb)", "isotope": "35Cl", "quadrupole_coupling_size_MHz": 13.7, "highest_NQR_line_MHz": 6.85}}}, "structure": {"cell": {"a": 10.095}, "sites": [["K", "8c", 0.25, 0.25, 0.25], ["Yb", "4a", 0, 0, 0], ["Cu", "4b", 0.5, 0.5, 0.5], ["Cl", "24e", 0.2571, 0, 0]], "relaxed_in": "r²SCAN+rVV10", "starting_structure": "a guess, made by putting other elements into another crystal's structure, and relaxing or resizing it with learned potentials"}, "ground_state": {"method": "r²SCAN+rVV10", "program": "dft", "energy_above_hull_meV_per_atom": 31, "magnetic_order": "ferromagnetic", "kind_of_order_is_decided_in_this_method": false}, "notes_on_the_results": {"notes": ["In 10²¹ V/m², Vzz comes out as −0.68 (asymmetry 0.00) at Yb. That isn't given as a value, since the f shell may be partly filled, and this calculation can't be relied on for which of its orbitals are filled.", "Among the atoms of Cl, Vzz lies along 3 different directions.", "By Löwdin's projections, Cl's p orbital along the axis of Vzz holds 1.79 electrons, and the two across it 1.89 each on average. These counts move charge from anions to cations, so they compare only between sites with like neighbours, and to about 0.03 electron. In our tests an imbalance of under 0.2 electron followed the gradient poorly.", "At K and Cu, a coarser mesh of k-points may change the gradient by up to a quarter, or by 0.04 × 10²¹ V/m² where it is small.", "The remaining notes are on the crystal's structure and ground state.", "r²SCAN binds trivalent Yb too weakly, by about 0.6 eV for each Yb atom beyond its usual error, and divalent YbCl₂ by 0.4, in our tests against measurement. It also puts Yb's filled 4f levels too high, which narrows the gap of a compound of divalent Yb or closes it. r²SCAN binds monovalent Cu in halides too weakly against divalent Cu and the metal, by 0.3 to 0.5 eV for each Cu atom in our tests against measurement. So it makes the real CuCl, CuBr and CuI unstable, and halides with less Cu too stable.", "The magnetic order is undecided, since the lowest states are too close to rank with confidence.", "A distortion to a lower symmetry strains the crystal by up to 0.5% and shifts atoms by up to 0.03 Å, which is averaged out in the structure that is given.", "With an open 4f shell on Yb, the crystal may really have a gap: in our tests r²SCAN left none in NaYbS₂, to which HSE06 gave 2.2 eV."]}, "run_times": {"this_property": ["r²SCAN+rVV10 single point with electric field gradients, 2 runs (10 atoms, spin-polarised): 75 s (9×9×9 k-mesh) and 1.9 min (12×12×12 k-mesh) on 16 vCPUs (Intel Xeon).", "r²SCAN+rVV10 single point (10 atoms, 7×7×7 k-mesh, spin-polarised): 69 s on 16 vCPUs (Intel Xeon).", "Together these used 69 vCPU-minutes."]}}